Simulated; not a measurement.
{"film": "amorphous Ga–Zn oxide (Ga:Zn = 1:5)", "defect": "none", "method": "Plane-wave PAW DFT in VASP 6.6.1, with the potentials In_d, Ga_d_GW, Zn, O and H, at 450 eV, in a periodic amorphous cell of about 72 metal atoms, made self-consistent at the one k-point (¼, ¼, ¼). Each run begins with a rough one in PBEsol, which in a charged cell gives a BRMIX warning, as it starts from neutral atoms. Every run is a single point at a structure that r²SCAN relaxed in our DFT code, in a cell that a learned potential had quenched. r²SCAN and LAK are meta-GGAs, and HSE06 is a screened hybrid. A quadrupole coupling, as NMR sees it, is C_Q = eQV_zz/h, where V_zz is the largest principal value in size of the electric field gradient at the nucleus, with the atoms at rest and no spin. η is that tensor's asymmetry, from 0 to 1, and near 1 the sign of C_Q means little. Q is 2.85783 for ²H, −25.58 for ¹⁷O, 772 for ¹¹⁵In, 107 for ⁷¹Ga and 122 for ⁶⁷Zn, in mb (Pyykkö, Mol. Phys. 116, 1328, 2018), the last good to 8%. The cores are frozen, so their polarisation is left out. Semicore r²SCAN frees the s and p shells under the metals' d shells, with their _sv_GW potentials at 520 eV. In, Ga and Zn count as bonded to O within 2.65, 2.35 and 2.5 Å, and to H within 2.45, 2.2 and 2.25, and H to O within 1.3.", "film's_making": "The film is modelled by 7 cubic, periodic and stoichiometric cells of 150 atoms, with no surface and no hydrogen of their own. A learned potential cooled each from a melt, at 30 K/ps from 1,900 to 700 K, at no pressure. Most compositions were cooled more slowly, but those like this one then tend to crystallise. 1 more of this film's cells was dropped for beginning to crystallise. r²SCAN relaxed the cells to zero pressure, though a cube keeps a shear stress of about 1 GPa, and aged them: it put a vacancy (neutral, and +2) or a proton at each O, or a hydride beside each metal atom, relaxed, undid that and relaxed again, and kept any form that was over 0.04 eV lower with no O–O or metal–metal bond. A wider search can still find lower ones. A sputtered or ALD film isn't made so, and its structure may differ.", "known_errors": "Against PySCF's r²SCAN with all electrons in 11 small molecules, the gradients at In, Ga and Zn were on average 10 to 12% too small with the usual potentials, and 2 to 4% with semicore ones, which free the next s and p shells. With either they were about 4% too small at O, and 3% too large at H. In four cells of amorphous InGaZnO₄, semicore potentials raised In's by 10%, Ga's by 9% and Zn's by 4%. No value here is corrected for that. In five defects' cells with the usual potentials, a cutoff of 600 eV or four k-points moved an element's in r²SCAN by under 1% on average. No larger cell was tried, and no second code has repeated a film.", "lab_check": "Against seven measured couplings of Zn, Ga and O in crystalline oxides and hydroxides, r²SCAN's median miss was 20%, which misses our bar of 15%, LAK's 20% and HSE06's 18%. r²SCAN's were 20 to 26% too small at three Ga, 43% at the one Zn, and up to 17% too large at three O. With semicore potentials, which we tried afterwards, its median miss was 18%. We found none at In or H, or in a film.", "summary_of": "Quadrupole couplings", "density_g/cm³": 5.27, "cells": 7, "the mean size of ¹⁷O's C_Q over a cell's atoms, in MHz": {"values": 7, "mean": {"r²SCAN": 3.01, "LAK": 2.84, "HSE06": 3.12, "semicore r²SCAN": 3.01}, "standard_deviation": {"r²SCAN": 0.08, "LAK": 0.08, "HSE06": 0.09, "semicore r²SCAN": 0.08}, "least": {"r²SCAN": 2.86, "LAK": 2.72, "HSE06": 2.96, "semicore r²SCAN": 2.86}, "most": {"r²SCAN": 3.09, "LAK": 2.92, "HSE06": 3.2, "semicore r²SCAN": 3.09}}, "the mean size of ⁶⁷Zn's C_Q over a cell's atoms, in MHz": {"values": 7, "mean": {"r²SCAN": 22.3, "LAK": 22.6, "HSE06": 22.8, "semicore r²SCAN": 23.0}, "standard_deviation": {"r²SCAN": 0.7, "LAK": 0.7, "HSE06": 0.7, "semicore r²SCAN": 0.7}, "least": {"r²SCAN": 21.1, "LAK": 21.5, "HSE06": 21.7, "semicore r²SCAN": 21.9}, "most": {"r²SCAN": 23.2, "LAK": 23.6, "HSE06": 23.8, "semicore r²SCAN": 24.0}}, "the mean size of ⁷¹Ga's C_Q over a cell's atoms, in MHz": {"values": 7, "mean": {"r²SCAN": 15.3, "LAK": 15.3, "HSE06": 15.9, "semicore r²SCAN": 16.7}, "standard_deviation": {"r²SCAN": 1.7, "LAK": 1.6, "HSE06": 1.7, "semicore r²SCAN": 1.9}, "least": {"r²SCAN": 13.6, "LAK": 13.6, "HSE06": 14.2, "semicore r²SCAN": 14.6}, "most": {"r²SCAN": 17.9, "LAK": 17.9, "HSE06": 18.6, "semicore r²SCAN": 19.6}}}